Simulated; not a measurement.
{"formula": "CaSO4", "space_group": "P6_222", "property": "lattice thermal conductivity", "of": {"temperature_K": 600}, "method": {"name": "the phonons' Boltzmann equation with three-phonon, four-phonon and isotope scattering, and wave-like tunnelling between branches, on forces from r²SCAN", "program": "The DFT code, and phono3py 4.13, with our own scripts for the force constants, the four-phonon rates and the isotopes' scattering", "known_error": "In our test of r²SCAN near 300 K on 7 crystals with such strongly damped phonons, it was typically a factor of 1.4 from the measured value, and mostly too low. Our first tests had four-phonon rates from the quartic constants alone. With this record's method, on r²SCAN's or r²SCAN+rVV10's forces from the DFT code, 68 crystals' conductivities near 300 K lay a median of 12% above their measured values, and missed them by a factor of 1.3 on average. Most of those have no molecular ion."}, "notes": ["The conductivity is a mean over directions, for the perfect lattice as it is at 0 K, whether or not that survives to this temperature.", "The force constants were fitted to the forces in 78 randomly displaced supercells, with Born charges found by perturbation theory with r²SCAN.", "The strongest bonds set the cubic forces' share, which says little of a loosely held atom.", "The carriers' medians are weighted by the heat that each mode carries, and that of the free path needn't be the product of the other two. These medians follow whichever modes still carry the heat, so more scattering can raise them.", "Branches are counted from the lowest at each wavevector.", "The phonons' mesh has 441 wavevectors, and a listed mode's share of the heat is that of all its equivalent wavevectors together. The modes nearest Γ also stand for the longer waves that the mesh misses, so their shares, and those of the lowest frequencies, depend on the mesh. The four-phonon rates are sampled at random, so the lifetime and share of a mode that is scattered mostly that way can be far off.", "Tunnelling between branches is in the conductivity, and is left out of the shares of the heat and of the medians.", "The grains' walls are taken to scatter every phonon. The values by axis within one grain have the bulk crystal's tunnelling.", "Wavevectors q are in the reciprocal axes of the conventional cell.", "The remaining notes are on the crystal's structure and ground state.", "A real form can lie above another if it is made at high pressure or temperature. DFT can also misrank two forms, as r²SCAN puts rutile above anatase, and hcp Co above bcc.", "The gap in r²SCAN is typically 20 to 30% too narrow, by our tests."], "caution": "Some of these results are doubtful; see the notes after them.", "values": {"conductivity_W_per_m_K": 1.6, "conductivity_by_axis_W_per_m_K": {"a": 1.4, "b": 1.4, "c": 2.1}, "isotopically_pure_conductivity_W_per_m_K": 1.6, "conductivity_in_100_nm_grains_W_per_m_K": 1.5, "conductivity_by_axis_within_one_100_nm_grain_W_per_m_K": {"a": 1.3, "b": 1.3, "c": 1.9}, "frequency_below_which_heat_is_carried_in_100_nm_grains_cm-1": {"50%": 63, "90%": 220}, "percent_of_heat_by_the_lowest_three_branches_in_100_nm_grains": 60, "lattice_thermal_diffusivity_mm2_per_s": 0.68, "isochoric_heat_capacity_MJ_per_m3_K": 2.41, "heat_carriers": {"median_free_path_nm": null, "median_speed_km_per_s": 3.1, "median_lifetime_ps": null, "percent_of_heat_capacity_that_carries_half_the_heat": null}, "frequency_below_which_heat_is_carried_cm-1": {"50%": 63, "90%": 193}, "percent_of_heat_by_frequency_cm-1": {"0 to 50": 33, "50 to 100": 44, "100 to 150": 8, "150 to 200": 6, "200 to 250": 2, "250 to 300": 1, "300 to 350": 0, "350 to 400": 0, "400 to 450": 1, "over 450": 5}, "percent_of_heat_by_branch": {"1": 26, "2": 27, "3": 12, "4": 13, "5": 1, "6": 2, "7 to 54": 20}, "modes_that_carry_the_most_heat": [{"branch": 2, "at": "q = (1/7, 0, 0)", "equivalent_wavevectors": 6, "frequency_cm-1": 28, "speed_km_per_s": 3.5, "lifetime_ps": null, "percent_of_heat": null}, {"branch": 4, "at": "q = (1/7, 0, 1/9)", "equivalent_wavevectors": 12, "frequency_cm-1": 63, "speed_km_per_s": 6.0, "lifetime_ps": null, "percent_of_heat": null}, {"branch": 3, "at": "q = (1/7, 0, 0)", "equivalent_wavevectors": 6, "frequency_cm-1": 50, "speed_km_per_s": 6.1, "lifetime_ps": null, "percent_of_heat": null}, {"branch": 1, "at": "q = (0, 0, 1/9)", "equivalent_wavevectors": 2, "frequency_cm-1": 21, "speed_km_per_s": 3.5, "lifetime_ps": null, "percent_of_heat": null}, {"branch": 2, "at": "q = (0, 0, 1/9)", "equivalent_wavevectors": 2, "frequency_cm-1": 21, "speed_km_per_s": 3.5, "lifetime_ps": null, "percent_of_heat": null}, {"branch": 2, "at": "q = (1/7, 0, 1/9)", "equivalent_wavevectors": 12, "frequency_cm-1": 40, "speed_km_per_s": 4.0, "lifetime_ps": null, "percent_of_heat": null}, {"branch": 1, "at": "q = (1/7, 0, 1/9)", "equivalent_wavevectors": 12, "frequency_cm-1": 31, "speed_km_per_s": 2.7, "lifetime_ps": null, "percent_of_heat": null}, {"branch": 1, "at": "q = (2/7, 1/7, 1/9)", "equivalent_wavevectors": 24, "frequency_cm-1": 52, "speed_km_per_s": 3.9, "lifetime_ps": null, "percent_of_heat": null}], "heat_capacity_weighted_anharmonic_linewidth_percent_of_frequency": 5.6, "that_linewidth_without_four_phonon_scattering_percent": 3.2, "cubic_forces_at_classical_thermal_displacements_percent_of_harmonic": 18, "four_phonon_percent_of_heat_carrying_phonons_scattering": 19, "tunnelling_percent_of_conductivity": 33}, "structure": {"cell": {"a": 6.987, "c": 6.28}, "sites": [["Ca", "3c", 0.5, 0, 0], ["S", "3d", 0.5, 0, 0.5], ["O", "12k", 0.1363, 0.4472, 0.3082]], "relaxed_in": "r²SCAN", "starting_structure": "a measured one from the Crystallography Open Database"}, "ground_state": {"method": "r²SCAN", "program": "dft", "energy_above_hull_meV_per_atom": 13, "magnetic_order": "none"}, "notes_on_the_results": {"notes": ["The isotopes' scattering is by Tamura's formula, with each atom's density of modes from our own sum over 18,518 wavevectors, in place of phono3py's widths.", "The four-phonon rates are our own sum of the golden rule. Beside the quartic constants, their amplitude has the cubic ones in second order, which cancel much of the quartic term where stiff bonds swing.", "Resonances, which the three-phonon rates already count, are subtracted from the four-phonon ones, and a rate that then falls below zero is set to zero.", "In a piezoelectric crystal single modes' lifetimes are sensitive to the dynamical quadrupoles, which are left out. So the listed modes have no lifetimes or shares of the heat, and only the speed is given for the carriers.", "The conductivity would be 21% higher without four-phonon scattering, and unchanged in the relaxation-time approximation.", "Our own correction for the longest sound waves, which phono3py's mesh samples poorly, gives 9% of the conductivity.", "Tunnelling isn't calculated again for the mean values without four-phonon scattering, with one isotope of each element and in grains, but is held at 0.53 W/(m K).", "By the fitted force constants, the lowest optical mode at Γ is 41 cm⁻¹, moving the atoms mostly perpendicular to c, with 56% of its kinetic energy on O, 29% on S and 15% on Ca; and the lowest mode of the waves that double the cell, at M, is 26 cm⁻¹, moving the atoms mostly perpendicular to c, with 50% of its kinetic energy on O, 25% on S and 25% on Ca. Under 40 cm⁻¹ the fit can be off by tens of cm⁻¹, and can hide a weak instability.", "At 600 K its phonons are strongly damped. Heat then also shifts their frequencies, which is left out, and can change the value by a third or more.", "A separate calculation of its harmonic spectrum, by frozen waves, found no imaginary mode at its own wavevectors.", "The remaining notes are on the crystal's structure and ground state.", "The crystal lies 13 meV per atom above another structure of this formula, a measured one (COD 9017811) in space group Cmcm."]}, "run_times": {"this_property": ["Drawing of randomly displaced supercells: 2 s on 4 vCPUs (AMD EPYC).", "r²SCAN single point, 36 runs: from 13 s (54 atoms, 2 k-points) to 29 s (90 atoms, 2 k-points) on 4 vCPUs (AMD EPYC), summing to 13 min.", "r²SCAN single point, 46 runs: from 7 s (72 atoms, 4 k-points) to 29 s (54 atoms, 2×2×2 k-mesh) on 16 vCPUs, summing to 11 min.", "r²SCAN DFPT permittivity and Born charges with their ground state (18 atoms, 4×4×4 k-mesh, further k-points of its own for the field's response): 10 s on 16 vCPUs (AMD EPYC).", "phono3py and our own script, phonon Boltzmann transport with three-phonon scattering and randomly sampled four-phonon processes, after a fit of force constants to given forces (18 atoms, 441 three-phonon q-points): 8.7 min on 16 vCPUs (AMD EPYC).", "Together these used 6.2 vCPU-hours."]}}